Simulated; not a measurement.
{"formula": "La2Rh3Ir3B4", "space_group": "P2/m", "property": "optical response and colour of a metal", "method": {"name": "r²SCAN", "program": "dft", "known_error": "In our tests on 21 metals, its reflectance near 633 nm missed the measured one by 4 percentage points in the median, but by 19 to 28 in copper, TiN and AuAl₂, and in an earlier test by 38 in VN."}, "notes": ["The spectrum is that of independent particles, without local fields or spin–orbit coupling. The free electrons' damping isn't calculated, but taken as 0.1 eV. The transitions between bands are smeared by 0.1 eV, and their lifetimes, which would smooth peaks and dips, are left out.", "A reflectance is a flat surface's at normal incidence, and the colour is that of its mirror reflection in daylight. They and ε are means over polarisations. The film is free-standing and has that mean ε, and the sunlight is AM1.5G. The sphere is far smaller than the wavelength, and a value for a range is a mean over photon energy.", "r²SCAN misplaces the f levels of La, so the transitions from or to them are unreliable.", "The lowest plasmon is taken as the first energy at which ε₁ rises through zero with an ε₂ under 2, or under 5 if that zero is sharp. The strongest peak of energy loss can lie far higher. Over 8 eV ε₁ often grazes zero, so the plasmon can be many eV wide, and another zero could have counted. Its energy hasn't been tested against measurement."], "values": {"unscreened_plasma_energy_of_free_electrons_eV": 4.4, "least_unscreened_plasma_energy_over_polarisations_eV": 3.15, "polarisation_of_plasmon_and_onset": "in the direction in which the crystal conducts best", "lowest_plasmon_eV": 12.89, "interband_onset_eV": null, "reflectance_percent": {"450 nm": 44, "550 nm": 50, "633 nm": 56, "650 nm": 57}, "permittivity_at_633_nm": {"ε1": -1.0, "ε2": 21}, "interband_ε2": {"0.5 eV": 26, "0.75 eV": 25, "1 eV": 22, "1.25 eV": 21, "1.5 eV": 25, "2 eV": 19, "3 eV": 15, "5 eV": 9.0}, "plasmonic_quality_−ε1/ε2_at_633_nm": 0.05, "colour_CIELAB": {"L*": 76, "a*": 3, "b*": 6, "C*": 7}, "sunlight_absorbed_by_an_opaque_piece_percent": 45, "daylight_through_a_10_nm_film_percent": 27, "width_of_hyperbolic_range_eV": 0.0, "absorption_of_a_small_sphere_in_water_um2_per_um3": {"400 to 700 nm": 14, "700 to 1350 nm": 4.6}, "mean_interband_ε2_from_800_to_2500_nm": 23}, "structure": {"cell": {"a": 5.532, "b": 3.122, "c": 9.565, "beta": 90.06}, "sites": [["La", "2m", 0.2485, 0, 0.7507], ["Rh", "1b", 0, 0.5, 0], ["Rh", "1e", 0.5, 0.5, 0], ["Rh", "1f", 0, 0.5, 0.5], ["Ir", "1h", 0.5, 0.5, 0.5], ["Ir", "2n", 0.2505, 0.5, 0.2494], ["B", "2m", 0.2501, 0, 0.0845], ["B", "2m", 0.2506, 0, 0.4167]], "relaxed_in": "r²SCAN", "starting_structure": "a guess, made by putting other elements into another crystal's structure, and relaxing or resizing it with learned potentials"}, "ground_state": {"method": "r²SCAN", "program": "dft", "energy_above_hull_meV_per_atom": 47, "magnetic_order": "none"}, "notes_on_the_results": {"notes": ["The free electrons' plasma energy is 4.40 eV (6.2 along b, 3.2 nearly perpendicular to the bc plane and 3.2 at 5° from c). The plasmon is given for light polarised in the direction in which the crystal conducts best. That polarisation's ε₁ first rises through zero at 2.50 eV, but with an ε₂ of 9.2 that is too damped to count as a plasmon. The lowest zero that is sharp, or has little loss, is the plasmon at 12.89 eV.", "Up to 8 eV, the mean ε₂ of the transitions between bands has a local peak of 26 at 1.7 eV. For light polarised in the direction in which the crystal conducts best, the ε₂ of the transitions between bands is already over 1 at 0.3 eV, the lowest energy that is looked at, so no onset is given. A clear window, in which it stays under 1 just above the plasmon, is looked for only where the plasmon lies under 5 eV.", "At 633 nm, by axis, ε is −5.8 + 18i along b, −0.32 + 22i at 22° from a and 3.0 + 23i at 22° from c. Depending on the polarisation, the reflectance runs from 54 to 59%, a contrast of 5 points.", "The absorption of a small sphere of it in water has no strong, clear peak between 0.5 and 5 eV, but rises to 46 μm² per μm³ by 5 eV. The sphere's plasmon needs ε₁ near −3.5 and a small ε₂.", "From 0.58 eV to 2.50 eV, ε₁ is negative for one polarisation and positive for another, and that is the widest of several such stretches. But to count as hyperbolic it has to be larger in size than ε₂ in both, and no such range is 0.05 eV wide. Within that stretch it comes nearest at 1.29 eV, where ε is −11 + 14i along b and 18 + 24i at 20° from c."]}, "run_times": {"this_property": ["r²SCAN single point with independent-particle optics (12 atoms, 336 k-points, 84-point k-mesh for the optics, 178 bands, k·p interpolation between the k-points): 44 s on 16 vCPUs (AMD EPYC)."]}}